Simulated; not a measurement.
{"formula": "Co4Ga3Al", "space_group": "P4/mmm", "property": "magnetic ground state among collinear orders", "method": {"name": "r²SCAN", "program": "dft", "known_error": "On metals of V to Ni other than oxides and halides in our tests, it told rightly whether a magnet has a net moment or is an antiferromagnet in 82 of 96, made strong magnets' net moments 14% too large on average, and gave moments to 13 of 22 that have no magnetic order. Its competing phases and elements may have used one too. Put on one zero, their energies agreed within 0.13 meV per atom in nine of ten, but about one magnetic run in fifty ended in another state."}, "notes": ["The moments are spins alone, and a site's is that within a sphere whose radius is about 0.4 of its atom's shortest bond.", "A label such as Co1 counts that element's sites, in the structure's order.", "r²SCAN can give a metal moments that are too large, or that the real one lacks, and can choose the wrong order."], "caution": "Some of these results are doubtful; see the notes after them.", "values": {"magnetic_order": "antiferromagnetic", "kind_of_order_is_decided_in_this_method": true, "net_moment_μB_per_formula_unit": 0.0, "site_moments_μB": {"Co1": [0.71, -0.71], "Co2": [0.65, -0.65]}, "list_of_orders": [{"order": "the ground state's order (spins opposed in all of the Co1–Co2 pairs at 2.79 Å, all of the Co2–Co2 pairs at 2.80 Å, all of the Co1–Co1 pairs at 2.81 Å and none at 2.87 Å)", "energy_meV_per_magnetic_atom": -20}, {"order": "spins opposed in all of the Co1–Co2 pairs at 2.79 Å, none of the Co2–Co2 pairs at 2.80 Å, all of the Co1–Co1 pairs at 2.81 Å and none at 2.87 Å", "energy_meV_per_magnetic_atom": -12.8}, {"order": "spins opposed in all of the Co1–Co2 pairs at 2.79 Å, all of the Co2–Co2 pairs at 2.80 Å, all of the Co1–Co1 pairs at 2.81 Å and half at 2.87 Å", "energy_meV_per_magnetic_atom": -11.0}, {"order": "spins opposed in all of the Co1–Co2 pairs at 2.79 Å, none of the Co2–Co2 pairs at 2.80 Å, none of the Co1–Co1 pairs at 2.81 Å and none at 2.87 Å", "energy_meV_per_magnetic_atom": 0}]}, "structure": {"cell": {"a": 2.872, "c": 11.195}, "sites": [["Co", "2g", 0, 0, 0.1257], ["Co", "2g", 0, 0, 0.3747], ["Ga", "1c", 0.5, 0.5, 0], ["Ga", "2h", 0.5, 0.5, 0.2513], ["Al", "1d", 0.5, 0.5, 0.5]], "relaxed_in": "r²SCAN", "starting_structure": "a calculated one from the Alexandria database"}, "ground_state": {"method": "r²SCAN", "program": "dft", "energy_above_hull_meV_per_atom": 0}, "notes_on_the_results": {"notes": ["By their coarse meshes of k-points, the list's energies can be several meV off.", "Spins are opposed in all of the Co1–Co2 pairs at 2.79 Å and in all of the Co2–Co2 pairs at 2.80 Å. The spins form alternating (001) layers, 2.8 Å apart.", "This is the lowest state found from 27 collinear starts. The list's distances and energies, per Co, are from rougher runs with fewer k-points, on the structure relaxed from parallel spins. With the full k-points, and relaxed only where that promised a gain, this state lies 21 meV per Co below the state that parallel spins led to. Relaxing this order promised next to no gain, so its structure is the one to which the parallel start relaxed. Some spins of a parallel start turned over by themselves, so there is no relaxed parallel state to compare with. The list leaves out further states, from −9.5 up."]}}